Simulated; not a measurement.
{"material": "Pnma NiGe(001) on Fd-3m LaNi₂(100)", "family": "joints between two conductors", "design": {"substrate": "LaNi2", "film": "NiGe", "fit": 1}, "method": "One abrupt interface between two stoichiometric slabs in vacuum, at 0 K, with the film strained to the substrate. Indices are on the axes of each space group's standard setting. Each crystal was relaxed beforehand in r²SCAN+rVV10 in VASP. The learned potential PET-MAD ranked its faces and endings, and with D3 chose the arrangement, and but for magnetic metals and some other magnets set the film's thinning and inner displacements and each slab's far face, which DFT holds as they are. r²SCAN+rVV10 in our DFT code (PAW, 480 eV, dipole correction) relaxed up to 6 Å on each side of the interface, and the same atoms of each slab alone, for up to three pairs of endings. The values are those of the pair with the highest work of separation less the cost of its two cuts, which is the potential's less what the bare slabs gain in DFT.", "check_against_measurements": {"summary": "The works were compared with published values for 30 pairs. The 6 pairs of solid elements, whose values rest on estimated surface energies, were 0.27 J/m² off (root mean square), but the 24 of a metal on a carbide, nitride or boride, mostly measured as liquid drops and then raised by 28% (the median by which the solid metals' calculated surface energies exceed their liquids' measured surface tensions), were 1.3 J/m² too high on average, and their differences hardly beat predicting none (1.15 against 1.26 J/m²). The work functions of 41 faces, nearly all of elements, were 0.31 eV off, and 0.11 eV too low on average. Works between other compounds, and the distance, are unchecked. About a fifth of the library was added after this comparison: most of its magnets, ordered alloys and semimetals, every crystal of over 24 atoms, and those with Pr, Nd or a noble gas.", "properties": {"work of separation": {"bar": "missed, with an error in a change of 1.18 J/m², against a bar of 0.45 and 1.44 for predicting no change", "least_change_taken_as_resolved": "1.45 J/m²"}, "contact potential": {"bar": "missed, with an error in a change of 0.41 eV, against a bar of 0.30 and 0.82 for predicting no change", "least_change_taken_as_resolved": "0.45 eV"}}}, "warnings": ["Nothing tests how far the two crystals would react in time, or whether this interface could be grown. Other faces, endings or oxygen contents can give very different values."], "caution": "Some of these results are doubtful; see the notes after them.", "substrate": {"formula": "LaNi2", "space_group": "Fd-3m", "lattice_lengths_A": [7.277, 7.277, 7.277], "face": "(100)", "cells_in_the_ending": 1, "outer_planes_before_relaxing": "La, Ni at 0.9 Å, Ni₂ at 2.7 Å (the cut goes through a plane of Ni₂, and leaves it partly filled, with Ni)", "on_the_relaxed_bare_face": "each element's outermost atom lies at a depth of 0.0 Å for La and 0.5 Å for Ni", "bare_work_function_eV": 2.56}, "film": {"formula": "NiGe", "space_group": "Pnma", "lattice_lengths_A": [5.315, 3.426, 5.777], "face": "(001)", "cells_in_the_ending": 1, "outer_planes_before_relaxing": "Ge, Ni at 0.6 Å, Ni at 1.3 Å, Ge at 1.9 Å", "on_the_relaxed_bare_face": "each element's outermost atom lies at a depth of 0.0 Å for Ge and 0.7 Å for Ni", "note": "The lattice lengths are the unstrained crystal's, and the bare levels the strained film's.", "bare_work_function_eV": 4.65}, "fit": "3 cells of NiGe(001) on 2 of LaNi₂(100), with [100] along [011], in 53.0 Å² and 90 atoms; the film is strained by +0.1% and −3.2% in the plane and +2.2% along its normal", "values": {"work_of_separation_J_per_m2": 2.99, "shortest_distance_across_A": 2.24, "contact_potential_eV": 2.09}, "standard_errors": {"work_of_separation_J_per_m2": 0.04, "contact_potential_eV": 0.45, "shortest_distance_across_A": 0.01}, "definitions": {"work_of_separation_J_per_m2": "The energy to part the interface into two relaxed slabs, with the film still strained.", "shortest_distance_across_A": "The shortest distance between an atom of the substrate and one of the film.", "contact_potential_eV": "The film's work function less the substrate's, on the bare faces that join.", "standard_errors": "Rough allowances for tied endings, a field in a slab, charge in r²SCAN's bands or a semimetal's gap on the k-mesh. They aren't statistical, and leave out the method's own error."}, "search": ["the learned potential PET-MAD, with D3's dispersion, relaxed 30 placings of 3 pairs of endings, and has a work of separation of 3.13 J/m² for this one", "LaNi₂ ends, before relaxing and in one cell of its face, in La, Ni at 0.9 Å, Ni₂ at 2.7 Å (the cut goes through a plane of Ni₂, and leaves it partly filled, with Ni)", "NiGe ends, before relaxing and in one cell of its face, in Ge, Ni at 0.6 Å, Ni at 1.3 Å, Ge at 1.9 Å"], "other_endings": ["in the same DFT with LaNi₂ ending in La, Ni₂ at 0.9 Å, La at 1.8 Å, Ni₂ at 2.7 Å, which ranks 0.04 J/m² behind: contact potential +2.30 eV and work of separation 2.96 J/m², with a bare work function of 2.34 eV for LaNi₂ and Ge–Ni nearest across (its joined cell's furthest atom, of Ge, moved 1.47 Å; less sure, for a rearranged joined cell and the start of a reaction or of mixing)", "in the same DFT with LaNi₂ ending in Ni₂, La at 0.9 Å, Ni₂ at 1.8 Å, La at 2.7 Å, which ranks 0.14 J/m² behind: contact potential +1.18 eV and work of separation 2.92 J/m², with a bare work function of 3.47 eV for LaNi₂ and Ge–Ni nearest across (its joined cell's furthest atom, of La, moved 0.81 Å)", "another pair of endings ties with the first, in this ranking or in the potential's alone, so its values could have come first"], "bonding": "shortest distance across 2.24 Å (Ge–Ni, the film's atom first); contacts within 1.17 times their covalent radii and 0.7 Å of both atoms' shortest: Ge–Ni 11.3 per nm² at 2.24–2.59 Å, Ni–Ni 7.6 per nm² at 2.49–2.77 Å, Ni–La 7.6 per nm² at 2.91–3.33 Å, Ge–La 3.8 per nm² at 3.27–3.32 Å", "structure": {"cell_A": [[5.145, 0.0, 0.0], [0.0, 10.291, 0.0], [0.0, 0.0, 38.4]], "symbols": "La Ni Ni Ni La Ni Ni La Ni Ni La Ni Ni La Ni Ni La Ni Ni Ni La La Ni Ni Ni La Ni Ni La Ni Ni La Ni Ni La Ni Ni La Ni Ni Ni La Ge Ni Ni Ge Ge Ni Ni Ge Ge Ni Ni Ge Ge Ni Ni Ge Ge Ni Ni Ge Ge Ni Ni Ge Ge Ni Ni Ge Ge Ni Ni Ge Ge Ni Ni Ge Ge Ni Ni Ge Ge Ni Ni Ge Ge Ni Ni Ge", "substrate_atoms": 42, "positions_from_the_learned_potential_A": [[2.55, 2.59, 6.9], [2.53, 0.01, 7.37], [2.57, 1.36, 9.29], [2.58, 3.79, 9.29], [5.14, 0.01, 9.21], [1.2, 2.57, 10.88], [3.94, 2.57, 10.88], [2.57, 10.29, 11.66], [5.14, 3.89, 12.6], [5.14, 1.25, 12.59], [2.57, 2.57, 13.49], [3.86, 10.25, 14.39], [1.27, 10.26, 14.39], [0.0, 2.7, 15.22], [2.58, 1.22, 16.08], [2.57, 3.97, 16.12], [0.02, 0.07, 17.06], [1.35, 2.58, 17.66], [3.79, 2.58, 17.66], [0.01, 2.35, 19.55], [2.66, 4.45, 19.47], [2.55, 7.74, 6.9], [2.53, 5.15, 7.37], [2.57, 6.5, 9.29], [2.58, 8.94, 9.29], [5.14, 5.16, 9.21], [1.2, 7.72, 10.88], [3.94, 7.72, 10.88], [2.57, 5.14, 11.66], [5.14, 9.04, 12.6], [5.14, 6.4, 12.59], [2.57, 7.72, 13.49], [3.87, 5.21, 14.43], [1.27, 5.21, 14.42], [0.0, 7.69, 15.39], [2.57, 6.39, 16.31], [2.58, 8.99, 16.28], [0.04, 5.2, 17.38], [1.35, 7.68, 18.08], [3.8, 7.66, 18.05], [5.12, 9.19, 19.46], [2.61, 0.26, 19.31], [3.0, 9.12, 31.5], [1.54, 0.54, 30.89], [4.06, 0.54, 30.35], [0.43, 9.12, 29.76], [2.46, 0.54, 28.68], [4.0, 9.12, 28.03], [1.41, 9.12, 27.44], [5.01, 0.54, 26.74], [3.01, 9.14, 25.76], [1.46, 0.5, 24.99], [4.03, 0.55, 24.48], [0.35, 9.1, 23.72], [2.54, 0.38, 22.65], [3.99, 8.89, 21.85], [1.34, 8.86, 21.53], [0.04, 0.53, 21.04], [3.0, 2.25, 31.5], [1.54, 3.97, 30.89], [4.06, 3.97, 30.35], [0.43, 2.26, 29.76], [2.46, 3.97, 28.68], [4.0, 2.26, 28.03], [1.41, 2.26, 27.44], [5.01, 3.97, 26.74], [2.97, 2.25, 25.74], [1.47, 3.98, 25.03], [4.04, 3.97, 24.5], [0.4, 2.26, 23.79], [2.5, 4.08, 22.73], [3.96, 2.27, 22.05], [1.46, 2.26, 21.66], [0.06, 4.06, 21.04], [3.0, 5.68, 31.5], [1.54, 7.4, 30.89], [4.06, 7.4, 30.35], [0.43, 5.69, 29.76], [2.46, 7.4, 28.68], [4.0, 5.69, 28.03], [1.41, 5.69, 27.44], [5.01, 7.4, 26.74], [2.99, 5.68, 25.77], [1.48, 7.43, 25.09], [4.06, 7.4, 24.52], [0.39, 5.71, 23.81], [2.48, 7.44, 22.88], [3.99, 5.86, 22.02], [1.36, 5.91, 21.6], [5.03, 7.05, 20.12]], "relaxed_positions_A": [[2.55, 2.59, 6.9], [2.53, 0.01, 7.37], [2.57, 1.36, 9.29], [2.58, 3.79, 9.29], [5.14, 0.01, 9.21], [1.2, 2.57, 10.88], [3.94, 2.57, 10.88], [2.57, 10.29, 11.66], [5.14, 3.89, 12.6], [5.14, 1.25, 12.59], [2.57, 2.57, 13.49], [3.87, 10.26, 14.39], [1.27, 10.26, 14.39], [-0.01, 2.7, 15.19], [2.57, 1.21, 16.09], [2.57, 3.95, 16.12], [0.03, 0.06, 17.06], [1.34, 2.57, 17.69], [3.77, 2.56, 17.69], [0.02, 2.37, 19.58], [2.68, 4.42, 19.51], [2.55, 7.74, 6.9], [2.53, 5.15, 7.37], [2.57, 6.5, 9.29], [2.58, 8.94, 9.29], [5.14, 5.16, 9.21], [1.2, 7.72, 10.88], [3.94, 7.72, 10.88], [2.57, 5.14, 11.66], [5.14, 9.04, 12.6], [5.14, 6.4, 12.59], [2.57, 7.72, 13.49], [3.87, 5.2, 14.43], [1.28, 5.21, 14.42], [-0.01, 7.68, 15.38], [2.57, 6.38, 16.3], [2.59, 8.99, 16.27], [0.05, 5.19, 17.38], [1.36, 7.7, 18.06], [3.77, 7.65, 18.07], [5.14, 9.15, 19.5], [2.63, 0.25, 19.36], [3.02, 9.13, 31.54], [1.56, 0.55, 30.93], [4.09, 0.56, 30.4], [0.46, 9.13, 29.8], [2.49, 0.56, 28.72], [4.02, 9.13, 28.07], [1.43, 9.13, 27.48], [5.04, 0.56, 26.79], [3.04, 9.15, 25.81], [1.48, 0.51, 25.05], [4.05, 0.58, 24.51], [0.39, 9.11, 23.76], [2.56, 0.39, 22.68], [4.02, 8.88, 21.89], [1.36, 8.85, 21.56], [0.06, 0.53, 21.04], [3.02, 2.27, 31.54], [1.56, 3.98, 30.93], [4.09, 3.99, 30.4], [0.46, 2.27, 29.8], [2.49, 3.99, 28.72], [4.02, 2.27, 28.07], [1.43, 2.27, 27.48], [5.04, 3.99, 26.79], [3.01, 2.26, 25.8], [1.48, 3.99, 25.09], [4.06, 3.96, 24.53], [0.47, 2.26, 23.82], [2.53, 4.08, 22.76], [4.0, 2.26, 22.1], [1.48, 2.26, 21.68], [0.06, 4.07, 21.1], [3.02, 5.7, 31.54], [1.56, 7.42, 30.93], [4.09, 7.42, 30.4], [0.46, 5.7, 29.8], [2.49, 7.42, 28.72], [4.02, 5.7, 28.07], [1.43, 5.7, 27.48], [5.04, 7.42, 26.79], [3.03, 5.68, 25.82], [1.5, 7.44, 25.14], [4.08, 7.41, 24.56], [0.43, 5.72, 23.84], [2.49, 7.44, 22.93], [4.01, 5.88, 22.05], [1.37, 5.93, 21.62], [5.05, 6.99, 20.08]], "largest_force_eV_per_A": 0.015}, "notes_on_the_results": {"warnings": ["The joined cell has rearranged, moving an atom of La in LaNi₂ by 3.1 Å, and another search could end elsewhere.", "Alone, the slab of LaNi₂ has rearranged, moving an atom of Ni by 2.7 Å, much as in the joined cell. Its bare levels are that slab's, and the work is measured against it.", "In the joined cell, through much of the slab of LaNi₂, some distances between neighbours have changed by about 0.3 Å beyond any strain, so it may no longer have the structure that is named."]}, "run_times": ["structure search with the learned potential PET-MAD and D3 (90 atoms): 166 s on 16 vCPUs (Intel Xeon).", "r²SCAN+rVV10 relaxation of a slab in our DFT code, 7 runs (42 to 90 atoms): 69 to 362 s each on 16 vCPUs (AMD EPYC, Intel Xeon).", "r²SCAN+rVV10 single point of a slab in our DFT code, 7 runs (42 to 90 atoms): 57 to 387 s each on 16 vCPUs (AMD EPYC)."]}